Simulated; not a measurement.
{"fragment": "Zn(acac)", "formula": "ZnC5H7O2", "abbreviations": {"acac": "acetylacetonate, C5H7O2"}, "face": "Pt(111)", "about": "Part of a network of reactions for the thermal atomic layer deposition of Pt on itself. The slab was cut from the crystal at rev-vdW-DF2's lattice (a = 3.954 Å), and is 6.8 Å thick, with its lowest 50% of atoms held. In rev-vdW-DF2's tests of this slab with Cl, CO and an adatom, a finer k-mesh than the energies' moved an energy of adsorption by up to 0.02 eV (1.5%), a wider cell (where the site was the same) by 0.03 eV (1.7%), and more held layers by 0.04 eV (2.7%), where the percentages are of those energies' mean size.", "method": "Plane-wave PAW DFT. rev-vdW-DF2 made the structures and vibrations, from starts that learned potentials proposed, and r²SCAN+rVV10, optB88-vdW and RPBE are single points on those structures. optB88-vdW is close kin to rev-vdW-DF2, so their agreement shows little, and RPBE has no dispersion, so it binds large fragments too weakly. A star marks what is adsorbed. Each fragment is alone in its cell on a clean face, where a film that grows is crowded and rough. Energies are electronic, with no zero-point energy unless they say so. The slab is Pt76, with its lowest 38 atoms held, in a cell of 1.29 nm² by 27.5 Å, with a dipole correction. Its k-mesh is 2×2 shifted for structures and 3×3 shifted for energies, which are extrapolated from a Gaussian smearing of 0.2 eV. Each energy had a search for lower electronic states. rev-vdW-DF2's also tested for a magnet, and the other methods have spin only where it found one. Free molecules and solids were relaxed in rev-vdW-DF2 too, in cells and meshes of their own, and each method has one cutoff for them and the slab. Atoms count as bonded within 1.22 times the sum of their covalent radii plus 0.1 Å, and hollows of different stacking aren't told apart. Wavenumbers are with the slab held still, so by the reduced mass the stretch of a bond to one of its atoms is too low, by up to about half where that atom is much the lighter.", "search": "The learned potential PET-MAD relaxed 112 starts, which were made by docking it at random sites. It then tried 96 changes to the lowest. Another learned potential relaxed 144 more starts. DFT relaxed 5 of the proposed structures.", "known_errors": ["Against 9 binding energies of H, O and small molecules on Ru, Rh and Ir, derived from measurements, the mean absolute error was 0.33 eV (29% of the mean size) in rev-vdW-DF2, 0.49 (43%) in r²SCAN+rVV10, 0.33 (29%) in optB88-vdW and 0.29 (25%) in RPBE. In rev-vdW-DF2, all of them were too strong. RPBE's error is mostly that of NH₃ and two alkanes, which it binds too weakly or not at all. In rev-vdW-DF2, 7 differences between them of over 0.2 eV (0.61 on average) were 25% off, and 100% had the right sign. So rev-vdW-DF2 missed our pass mark (0.2 eV and 25%, with differences under 50% off and 85% right in sign). Trends between faces are barely tested. No measured case had a halogen, a precursor or a large ligand, or was on Mo or a compound.", "In all 26 whole reactions that were checked against tabulated enthalpies (of metal halides, carbonyls and RuO₄), all four methods put the way from the gaseous precursor to the film too far uphill, by a mean 1.6 to 1.9 eV a molecule (47% to 57% of the mean size). Their spread doesn't show this error, and how it's shared among the steps is unknown.", "A random 75 early fragments were searched again, about three times as hard and from another seed. In rev-vdW-DF2 that found a state over 0.1 eV lower (3% of a mean formation energy) in 6 of them, by at most 0.8 eV. The larger ones among them had had about 50 to 65 starts on PET-MAD, where later ones have 112."], "first_starts_that_became_something_else_on_PET-MAD": {"Zn* + acac*": 1}, "formation_energy_eV": {"reaction": "Zn(solid) + 5 CH4(g) + 2 H2O(g) → Zn(acac)* + 8.5 H2(g)", "rev-vdW-DF2": 3.19, "r²SCAN+rVV10": 3.44, "optB88-vdW": 2.96, "RPBE": 5.43, "range": "2.47 eV, 66% of their mean size (0.48 eV without RPBE)", "signs": "agree"}, "in_rev-vdW-DF2": {"bonded": "Zn to 3 Pt; C to 1 Pt", "bonds_to_the_slab_Å": {"Zn1–Pt(s)": [2.58, 2.58, 2.59], "C8–Pt(s)": [2.19]}, "own_bonds_Å": {"C2–C6": 1.5, "Zn1–O7": 2.06, "C6–O7": 1.26, "C6–C8": 1.48, "C8–C10": 1.48, "C10–C11": 1.5, "Zn1–O15": 2.06, "C10–O15": 1.26}, "bader_charge_e": 0.57, "bader_charges_e": {"Zn1": 0.9, "C2": -0.0, "C6": 0.85, "O7": -1.12, "C8": -0.1, "C10": 0.85, "C11": -0.0, "O15": -1.12}, "work_function_eV": {"clean": 5.95, "with_it": 4.85}, "d_band_centre_of_the_bonded_atoms_when_clean_eV": -2.18, "largest_move_of_a_slab_atom_Å": 0.22, "wavenumbers_cm-1": "47 59 64 96 104 130 140 148 159 160 223 232 243 305 370 433 512 548 625 654 843 884 947 969 988 994 1001 1150 1187 1322 1336 1341 1394 1396 1418 1419 1500 1551 2924 2925 2993 2994 3010 3049 3050", "poses_and_their_eV_above_it_on_the_structures_mesh": [["Zn to 3 Pt; C to 1 Pt", 0.0], ["Zn to 3 Pt; C to 1 Pt (×2); O to 1 Pt", 0.3], ["Zn to 3 Pt; O to 1 Pt", 0.31], ["Zn to 3 Pt; O to 1 Pt; C to 1 Pt", 0.41]], "structure_Å": "Zn1 0.00 0.00 1.98; C2 -3.52 1.95 3.39; H3 -3.73 1.72 4.45; H4 -4.47 1.87 2.83; H5 -3.12 2.97 3.32; C6 -2.51 0.95 2.89; O7 -1.29 1.24 3.02; C8 -2.99 -0.36 2.41; H9 -4.07 -0.48 2.61; C10 -2.21 -1.52 2.89; C11 -2.96 -2.72 3.38; H12 -3.91 -2.86 2.83; H13 -2.34 -3.62 3.30; H14 -3.21 -2.56 4.44; O15 -0.96 -1.51 3.01; Pt(s) -0.42 -1.53 -0.07; Pt(s) -0.76 1.39 -0.07; Pt(s) 1.81 0.21 0.14; Pt(s) -3.01 -0.35 0.22"}, "run_times": ["a search for a fragment's poses with the learned potential PET-MAD (91 atoms): 1,029 s on 16 vCPUs (Intel Xeon).", "relaxations with a learned potential, and not DFT (91 atoms): 34 s on one shared H100.", "rev-vdW-DF2 relaxation of a slab, 6 runs (76 to 91 atoms): 85 to 743 s each on 16 vCPUs (AMD EPYC, Intel Xeon).", "rev-vdW-DF2 single point on a slab, with a search for lower electronic states, 3 runs (76 to 91 atoms): 122 to 1,345 s each on 16 vCPUs (AMD EPYC, Intel Xeon).", "r²SCAN+rVV10 single point on a slab, with a search for lower electronic states, 2 runs (76 to 91 atoms): 477 to 622 s each on 16 vCPUs (AMD EPYC, Intel Xeon).", "optB88-vdW single point on a slab, with a search for lower electronic states, 2 runs (76 to 91 atoms): 113 to 224 s each on 16 vCPUs (AMD EPYC, Intel Xeon).", "RPBE single point on a slab, with a search for lower electronic states, 2 runs (76 to 91 atoms): 114 to 178 s each on 16 vCPUs (AMD EPYC, Intel Xeon).", "rev-vdW-DF2 force constants of an adsorbate by finite differences in the DFT code, 3 runs (91 atoms): 863 to 1,272 s each on 16 vCPUs (AMD EPYC, Intel Xeon)."]}